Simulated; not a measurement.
{"formula": "ZnSnF6", "space_group": "Fm-3m", "property": "orbital make-up of the electronic states", "method": {"name": "r²SCAN, with Löwdin's projections of the states", "program": "our DFT code", "known_error": "In our tests on 61 crystals, our DFT code and VASP agreed within 0.05 eV on a centre and 1 point on a share nine times in ten, but another choice of orbitals often changes a share by 10 to 60% of itself, and typically moves a centre by 0.1 eV, or by 0.3 for an early metal's d and 0.7 for a metal's p."}, "notes": ["Our DFT code projects the states on free atoms' orbitals, made orthogonal by Löwdin's method, and our own script averages over energy, so counts and shares are approximate.", "A shell's centre is the mean energy of the middle 80% of its filled states, over all its element's atoms, and its marks are the means around their 10% and 90% points. Its count includes its share of the bonds, so a formally empty shell has one too.", "What a shell has below the lowest energy that is counted, as in the 2s bands of N, O and F, is left out, so its count can be short.", "In our tests against measurement (in arXiv:1505.05245 and arXiv:2007.11150), r²SCAN put the d states of Zn and Cd 1.6 to 3.2 eV too high.", "Energies are from the valence-band top, and states are counted down to −12 eV, or −17 for Zn 3d and Sn 5s. A shell may have gaps between its marks, so its centre is a mean and needn't be a level. Weight in a distant band can pull a mark far out, and the centre too.", "The shares of the highest filled and the lowest empty state are means over any states that are degenerate with them. Those within 0.3 eV can differ, since a flatter band nearby can outweigh that state.", "These states are calculated without spin–orbit coupling, which would split Sn 5p.", "The remaining notes are on the crystal's structure and ground state.", "The gap of a halide in r²SCAN is typically 25 to 35% too narrow, by our tests."], "caution": "Some of these results are doubtful; see the notes after them.", "structure": {"cell": {"a": 7.951}, "sites": [["Zn", "4a", 0, 0, 0], ["Sn", "4b", 0.5, 0.5, 0.5], ["F", "24e", 0.2526, 0, 0]], "relaxed_in": "r²SCAN", "starting_structure": "a calculated one from the Open Quantum Materials Database"}, "values": {"filled_shells": {"Zn 3d": {"electrons_per_atom": 9.9, "centre_eV": -2.25, "lower_mark_eV": -4.0, "upper_mark_eV": -0.5}, "Sn 5s": {"electrons_per_atom": 0.5, "centre_eV": -6.39, "lower_mark_eV": -6.8, "upper_mark_eV": -3.2}, "Sn 5p": {"electrons_per_atom": 0.6, "centre_eV": -3.56, "lower_mark_eV": -4.9, "upper_mark_eV": -1.5}, "F 2p": {"electrons_per_atom": 5.7, "centre_eV": -2.09, "lower_mark_eV": -4.8, "upper_mark_eV": -0.9}}, "shares_within_0.3_eV_of_the_valence_band_top_percent": {"F 2p": 52, "Zn 3d": 45, "the rest": 2}, "shares_within_0.3_eV_of_the_conduction_band_bottom_percent": {"Sn 5s": 44, "F 2p": 7, "Sn 5p": 1, "the rest": 48}, "shares_of_the_highest_filled_state_percent": {"F 2p": 55, "Zn 3d": 43, "the rest": 2}, "shares_of_the_lowest_empty_state_percent": {"Sn 5s": 44, "F 2p": 5, "the rest": 51}}, "ground_state": {"method": "r²SCAN", "program": "our DFT code", "energy_above_hull_meV_per_atom": 22, "magnetic_order": "none"}, "notes_on_the_results": {"notes": ["The rest of the states lies in shells that aren't named, such as most elements' outer s, or in no orbital, as between the atoms. At the conduction-band bottom it is so large that the named shells are a poor description. Most metals' empty p shells aren't projected on, so their neighbours' counts and shares take in part of that weight.", "The remaining notes are on the crystal's structure and ground state.", "The crystal lies 22 meV per atom above another structure of this formula, one from the Materials Project in space group R-3."]}, "run_times": {"this_property": ["Our DFT code, r²SCAN single point with density of states (8 atoms, 6×6×6 k-mesh, 12×12×12 k-mesh for the density of states): 10 s on 4 vCPUs (AMD EPYC)."]}}